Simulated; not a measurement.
{"formula": "LaNi2As2", "space_group": "I4/mmm", "property": "electric field gradients and quadrupole couplings", "method": {"name": "r²SCAN", "program": "our DFT code", "known_error": "In our tests on 74 crystals, 83 quadrupole couplings of various elements lay typically 10% from the measured ones, and within 25% four times in five, though small ones can be far off."}, "notes": ["The gradients are for atoms at rest. Vzz is the tensor's principal value of largest size. A coupling is the size of eQVzz/h, for the isotope's tabulated quadrupole moment Q (Stone, IAEA, INDC(NDS)-0833, 2021).", "The gradient at Ni is less sure than the known error says. In our repeats of gradients over 0.3 × 10²¹ V/m² that passed our other checks, our DFT code's and VASP's sizes differed by over a quarter at 17 of 48 sites of Ni and 12 of 44 of Ir, against 4% of all others.", "The remaining notes are on the crystal's structure and ground state.", "A real form can lie above another if it is made at high pressure or temperature. DFT can also misrank two forms, as r²SCAN puts rutile above anatase, and hcp Co above bcc."], "caution": "Some of these results are doubtful; see the notes after them.", "structure": {"cell": {"a": 4.12, "c": 10.19}, "sites": [["La", "2a", 0, 0, 0], ["Ni", "4d", 0, 0.5, 0.25], ["As", "4e", 0, 0, 0.3627]], "relaxed_in": "r²SCAN", "starting_structure": "a calculated one from the Materials Project"}, "values": {"sites": {"La": {"Vzz_1e21_V_per_m2": -1.07, "asymmetry": 0.0, "isotope": "139La", "quadrupole_coupling_size_MHz": 5.34, "highest_NQR_line_MHz": 1.14}, "Ni": {"Vzz_1e21_V_per_m2": 1.52, "asymmetry": 0.0, "isotope": "61Ni", "quadrupole_coupling_size_MHz": 5.96, "highest_NQR_line_MHz": 2.98}, "As": {"Vzz_1e21_V_per_m2": 14.5, "asymmetry": 0.0, "Vzz_axis": "along c", "isotope": "75As", "quadrupole_coupling_size_MHz": 109, "highest_NQR_line_MHz": 54.6}}}, "ground_state": {"method": "r²SCAN", "program": "our DFT code", "energy_above_hull_meV_per_atom": 41, "magnetic_order": "none"}, "notes_on_the_results": {"notes": ["By Löwdin's projections, As's p orbital along the axis of Vzz holds 1.12 electrons, and the two across it 1.33 each on average. These counts move charge from anions to cations, so they compare only between sites with like neighbours, and to about 0.03 electron. In our tests such counts followed large changes of a gradient, but not always those of about 10%.", "At La and Ni, a coarser mesh of k-points may change the gradient by up to a quarter, or by 0.04 × 10²¹ V/m² where it is small.", "The remaining notes are on the crystal's structure and ground state.", "The crystal lies 41 meV per atom above another structure of this formula, one from our own calculations in space group Pnma."]}, "run_times": {"this_property": ["Our DFT code, r²SCAN single point with electric field gradients, 2 runs (5 atoms): 26 s (2,304 k-points) and 36 s (4,608 k-points) on 4 vCPUs (AMD EPYC).", "Our DFT code, r²SCAN single point (5 atoms, 972 k-points): 14 s on 4 vCPUs (AMD EPYC).", "Together these used 5.1 vCPU-minutes."]}}